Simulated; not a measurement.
{"formula": "SiO2", "space_group": "C2/c", "property": "point defect", "of": {"defect": "As on Si's site", "site": ["Si", "8f", 0.1666, 0.2518, 0.1533]}, "method": {"name": "HSE06 supercell at one k-point, with the atoms held where r²SCAN left them after a search in PBEsol, and corrected for its size", "program": "VASP 6.6.1, with our DFT code for the band gap and the permittivities, and pydefect 0.10.1 for the correction", "known_error": "Twenty donors' levels were 0.13 eV from measured ones on average, but the eight deeper than 0.1 eV were 0.3 off and the worst 1.2."}, "notes": ["Only the nearest neighbours are listed, so longer bonds may be left out.", "The remaining notes are on the crystal's structure and ground state.", "The gap in r²SCAN is typically 20 to 30% too narrow, by our tests."], "caution": "Some of these results are doubtful; see the notes after them.", "structure": {"cell": {"a": 13.786, "b": 4.867, "c": 8.708, "beta": 128.84}, "sites": [["Si", "4e", 0, 0.0317, 0.25], ["Si", "8f", 0.1666, 0.2518, 0.1533], ["O", "8f", 0.0638, 0.2249, 0.1853], ["O", "8f", 0.1059, 0.1607, 0.9315], ["O", "8f", 0.2121, 0.4331, 0.6867]], "relaxed_in": "r²SCAN", "starting_structure": "a measured one from the Crystallography Open Database"}, "values": {"host_band_gap_eV": 7.77, "stable_charges": [1, 0, -1], "transition_levels": [{"charges": "+1/0", "above_valence_band_eV": 4.35, "below_conduction_band_eV": 3.42}, {"charges": "0/-1", "above_valence_band_eV": 4.5, "below_conduction_band_eV": 3.28}]}, "ground_state": {"method": "r²SCAN", "program": "our DFT code", "energy_above_hull_meV_per_atom": 0, "magnetic_order": "none"}, "notes_on_the_results": {"notes": ["Charges from +1 to −1 were calculated, in a supercell of 72 atoms whose images lie 9.7 Å apart. There, at one mean-value k-point, away from Γ, VASP relaxed 13 defect structures with PBEsol, and then, with r²SCAN, the best at each charge that the defect held. A relaxation stops, often at its first step in the second functional, once it is predicted to gain under 4 meV more in the first or 8 meV in the second, and that gain is counted. One that runs out of steps may have up to 50 meV left. The size correction (after Kumagai and Oba) uses a static permittivity of 4.2 to 4.6 by axis. Of two sites it is on the one that is lowest at a charge of +1, by 0.02 eV in PBEsol. Its other charges were started only there, and on another site its levels may differ.", "VASP then ran HSE06 on three of the defect's structures and on the perfect cell, with the atoms held. Those are the states that were stable in r²SCAN or might become so, and the hybrid hasn't tested any other charge. The valence-band top is the perfect cell's highest level, moved by r²SCAN's step from its k-point to the true top, and the gap of 7.8 eV is HSE06's by our DFT code.", "As the Fermi level rises through the gap, the defect's charge goes from +1 to 0, then −1. (+1/0) lies 4.35 eV above the valence-band top and 3.42 eV below the conduction-band bottom. (0/−1) lies 4.50 eV above the valence-band top and 3.28 eV below the conduction-band bottom.", "Counting from the valence-band top, the study from r²SCAN's energies, in the same gap, has (+1/0) at 4.23 eV; (0/−1) at 4.53 eV.", "At a charge of +1, it has 4 O at 1.68 Å, where Si had 4 O at 1.61 Å. At a charge of 0, with one unpaired electron and 87% of the atoms' spin on two O and one As, it has 4 O at 1.74 to 1.87 Å, where Si had 4 O at 1.61 Å, and lies 0.3 Å off the site. At a charge of −1, it has 4 O at 1.80 to 2.07 Å, where Si had 4 O at 1.61 Å, and lies 0.5 Å off the site, and 2 O atoms have moved 0.7 to 0.9 Å off their sites.", "The charge 0 is stable by only 0.08 eV, which is within this method's error, so it may not be stable at all. HSE06 often makes so wide a gap too narrow, by a few tenths of an eV or, in the widest, by over 2 eV, so levels may lie further from one edge or both than is given, and one just inside the true gap may be missed.", "Another form of this crystal is 2 meV per atom lower, so this one may be unstable to a distortion that this supercell can't hold."]}, "run_times": {"this_property": ["Our DFT code, r²SCAN single point (18 atoms, 45 k-points): 8 s on 4 vCPUs (AMD EPYC).", "Our DFT code, HSE06 single point with band energies (18 atoms, 30 k-points, bands at 1 k-point): 49 s on 16 vCPUs (AMD EPYC).", "Our DFT code, r²SCAN single point with band energies (18 atoms, 108 k-points, bands at 4 k-points): 11 s on 4 vCPUs (AMD EPYC).", "Our DFT code, r²SCAN DFPT Γ-point phonons, permittivity and Born charges with their ground state (18 atoms, 45 k-points, further k-points of its own for the field's response): 22 s on 16 vCPUs (AMD EPYC).", "pydefect, finite-size charge corrections, 14 runs: 2 to 3 s each on 4 vCPUs (Intel Xeon), summing to 31 s.", "Its runs, timed or not, include those on the perfect crystal, and the semilocal search for the defect's structures."]}}